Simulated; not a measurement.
{"formula": "K4BaSi3O9", "space_group": "Ama2", "property": "infrared spectrum", "method": {"name": "r²SCAN, from the harmonic vibrations at Γ and the Born charges", "program": "dft", "known_error": "In our tests of r²SCAN on 200 measured infrared and Raman lines of 41 crystals, half of the frequencies were within 1.6% and nine in ten within 7%, soft ones worst, but no intensity was compared with a measurement."}, "notes": ["By symmetry, the optical modes are 21A2, seen in Raman spectra alone; and 26A1 + 23B1 + 29B2, seen in both Raman and infrared spectra.", "Only a few kinds of bond are examined in naming a mode's motion, so it may also stretch others.", "The lines are at their harmonic, transverse frequencies. Stability away from Γ wasn't calculated. Intensities are areas, averaged over directions and for a mole of the formula as it's written. A relative one has the largest as 100, and is null where symmetry forbids the line. Brackets give the direction of the field that is absorbed. Only the main shares of the kinetic energy are given.", "The remaining notes are on the crystal's structure and ground state.", "The gap in r²SCAN is typically 20 to 30% too narrow, by our tests."], "caution": "Some of these results are doubtful; see the notes after them.", "values": {"infrared_active_lines": 78, "strongest_line_cm-1": 1019, "its_intensity_km_per_mol": 1268, "total_intensity_km_per_mol": 9702, "highest_polar_longitudinal_frequency_cm-1": 1082, "lines": [{"frequency_cm-1": 15, "symmetry": "A2", "relative_intensity": null, "raman_active": true, "kinetic_energy": "O 46%, Ba 33%, K 19%"}, {"frequency_cm-1": 41, "symmetry": "B1 (∥ a)", "relative_intensity": 0, "raman_active": true, "kinetic_energy": "O 63%, K 34%"}, {"frequency_cm-1": 55, "symmetry": "B1 (∥ a)", "relative_intensity": 0, "raman_active": true, "kinetic_energy": "O 52%, K 44%"}, {"frequency_cm-1": 55, "symmetry": "A1 (∥ c)", "relative_intensity": 0, "raman_active": true, "kinetic_energy": "O 46%, K 32%, Ba 18%"}, {"frequency_cm-1": 67, "symmetry": "B2 (∥ b)", "relative_intensity": 0, "raman_active": true, "kinetic_energy": "K 61%, Ba 23%"}, {"frequency_cm-1": 68, "symmetry": "B1 (∥ a)", "relative_intensity": 0, "raman_active": true, "kinetic_energy": "K 45%, O 36%"}, {"frequency_cm-1": 77, "symmetry": "B2 (∥ b)", "relative_intensity": 2, "raman_active": true, "kinetic_energy": "K 42%, O 39%, Ba 16%"}, {"frequency_cm-1": 78, "symmetry": "A1 (∥ c)", "relative_intensity": 0, "raman_active": true, "kinetic_energy": "Ba 57%, K 31%"}, {"frequency_cm-1": 84, "symmetry": "B2 (∥ b)", "relative_intensity": 0, "raman_active": true, "kinetic_energy": "Ba 50%, K 36%"}, {"frequency_cm-1": 85, "symmetry": "A2", "relative_intensity": null, "raman_active": true, "kinetic_energy": "O 75%, K 16%"}, {"frequency_cm-1": 91, "symmetry": "A1 (∥ c)", "relative_intensity": 0, "raman_active": true, "kinetic_energy": "K 69%, O 24%"}, {"frequency_cm-1": 94, "symmetry": "A2", "relative_intensity": null, "raman_active": true, "kinetic_energy": "K 54%, O 35%"}, {"frequency_cm-1": 97, "symmetry": "B1 (∥ a)", "relative_intensity": 3, "raman_active": true, "kinetic_energy": "K 35%, Ba 33%, O 28%"}, {"frequency_cm-1": 101, "symmetry": "B2 (∥ b)", "relative_intensity": 4, "raman_active": true, "kinetic_energy": "K 74%, O 21%"}, {"frequency_cm-1": 105, "symmetry": "A1 (∥ c)", "relative_intensity": 2, "raman_active": true, "kinetic_energy": "K 94%"}, {"frequency_cm-1": 106, "symmetry": "A2", "relative_intensity": null, "raman_active": true, "kinetic_energy": "O 53%, Ba 21%"}, {"frequency_cm-1": 106, "symmetry": "B2 (∥ b)", "relative_intensity": 1, "raman_active": true, "kinetic_energy": "K 87%"}, {"frequency_cm-1": 110, "symmetry": "A1 (∥ c)", "relative_intensity": 2, "raman_active": true, "kinetic_energy": "K 51%, O 36%"}, {"frequency_cm-1": 114, "symmetry": "B2 (∥ b)", "relative_intensity": 0, "raman_active": true, "kinetic_energy": "K 63%, Ba 24%"}, {"frequency_cm-1": 117, "symmetry": "A2", "relative_intensity": null, "raman_active": true, "kinetic_energy": "K 45%, O 25%, Ba 18%"}, {"frequency_cm-1": 120, "symmetry": "B1 (∥ a)", "relative_intensity": 2, "raman_active": true, "kinetic_energy": "O 65%, Si 20%"}, {"frequency_cm-1": 121, "symmetry": "B1 (∥ a)", "relative_intensity": 1, "raman_active": true, "kinetic_energy": "O 42%, K 37%"}, {"frequency_cm-1": 121, "symmetry": "B2 (∥ b)", "relative_intensity": 0, "raman_active": true, "kinetic_energy": "O 48%, K 44%"}, {"frequency_cm-1": 121, "symmetry": "A1 (∥ c)", "relative_intensity": 0, "raman_active": true, "kinetic_energy": "K 44%, Ba 38%"}, {"frequency_cm-1": 130, "symmetry": "B1 (∥ a)", "relative_intensity": 1, "raman_active": true, "kinetic_energy": "K 89%"}, {"frequency_cm-1": 132, "symmetry": "A2", "relative_intensity": null, "raman_active": true, "kinetic_energy": "O 60%, K 18%"}, {"frequency_cm-1": 133, "symmetry": "A1 (∥ c)", "relative_intensity": 5, "raman_active": true, "kinetic_energy": "O 46%, Ba 37%"}, {"frequency_cm-1": 136, "symmetry": "B2 (∥ b)", "relative_intensity": 15, "raman_active": true, "kinetic_energy": "O 41%, K 35%"}, {"frequency_cm-1": 139, "symmetry": "B2 (∥ b)", "relative_intensity": 0, "raman_active": true, "kinetic_energy": "K 77%"}, {"frequency_cm-1": 140, "symmetry": "A1 (∥ c)", "relative_intensity": 3, "raman_active": true, "kinetic_energy": "K 88%"}, {"frequency_cm-1": 141, "symmetry": "A2", "relative_intensity": null, "raman_active": true, "kinetic_energy": "K 91%"}, {"frequency_cm-1": 142, "symmetry": "B1 (∥ a)", "relative_intensity": 4, "raman_active": true, "kinetic_energy": "K 68%, O 23%"}, {"frequency_cm-1": 153, "symmetry": "B2 (∥ b)", "relative_intensity": 3, "raman_active": true, "kinetic_energy": "K 52%, O 38%"}, {"frequency_cm-1": 158, "symmetry": "A2", "relative_intensity": null, "raman_active": true, "kinetic_energy": "K 81%"}, {"frequency_cm-1": 159, "symmetry": "B1 (∥ a)", "relative_intensity": 0, "raman_active": true, "kinetic_energy": "K 62%, O 36%"}, {"frequency_cm-1": 163, "symmetry": "A1 (∥ c)", "relative_intensity": 1, "raman_active": true, "kinetic_energy": "O 56%, K 34%"}, {"frequency_cm-1": 166, "symmetry": "B2 (∥ b)", "relative_intensity": 3, "raman_active": true, "kinetic_energy": "K 67%, O 21%"}, {"frequency_cm-1": 170, "symmetry": "B1 (∥ a)", "relative_intensity": 3, "raman_active": true, "kinetic_energy": "K 78%, O 18%"}, {"frequency_cm-1": 173, "symmetry": "A2", "relative_intensity": null, "raman_active": true, "kinetic_energy": "K 54%, O 39%"}, {"frequency_cm-1": 173, "symmetry": "A1 (∥ c)", "relative_intensity": 24, "raman_active": true, "kinetic_energy": "K 56%, O 29%"}, {"frequency_cm-1": 175, "symmetry": "B2 (∥ b)", "relative_intensity": 6, "raman_active": true, "kinetic_energy": "O 60%, Si 17%"}, {"frequency_cm-1": 175, "symmetry": "B1 (∥ a)", "relative_intensity": 20, "raman_active": true, "kinetic_energy": "K 64%, O 26%"}, {"frequency_cm-1": 182, "symmetry": "B2 (∥ b)", "relative_intensity": 0, "raman_active": true, "kinetic_energy": "K 75%"}, {"frequency_cm-1": 188, "symmetry": "A1 (∥ c)", "relative_intensity": 0, "raman_active": true, "kinetic_energy": "K 51%, O 36%"}, {"frequency_cm-1": 193, "symmetry": "B2 (∥ b)", "relative_intensity": 2, "raman_active": true, "kinetic_energy": "O 51%, K 33%"}, {"frequency_cm-1": 223, "symmetry": "A1 (∥ c)", "relative_intensity": 0, "raman_active": true, "kinetic_energy": "O 92%"}, {"frequency_cm-1": 237, "symmetry": "B1 (∥ a)", "relative_intensity": 0, "raman_active": true, "kinetic_energy": "O 82%"}, {"frequency_cm-1": 243, "symmetry": "A2", "relative_intensity": null, "raman_active": true, "kinetic_energy": "O 80%, Si 15%"}, {"frequency_cm-1": 249, "symmetry": "B2 (∥ b)", "relative_intensity": 2, "raman_active": true, "kinetic_energy": "O 85%"}, {"frequency_cm-1": 264, "symmetry": "B2 (∥ b)", "relative_intensity": 0, "raman_active": true, "kinetic_energy": "O 75%, Si 22%"}, {"frequency_cm-1": 273, "symmetry": "A2", "relative_intensity": null, "raman_active": true, "kinetic_energy": "O 94%"}, {"frequency_cm-1": 277, "symmetry": "A1 (∥ c)", "relative_intensity": 1, "raman_active": true, "kinetic_energy": "O 81%, Si 15%"}, {"frequency_cm-1": 279, "symmetry": "B1 (∥ a)", "relative_intensity": 0, "raman_active": true, "kinetic_energy": "O 92%"}, {"frequency_cm-1": 298, "symmetry": "A2", "relative_intensity": null, "raman_active": true, "kinetic_energy": "O 87%"}, {"frequency_cm-1": 315, "symmetry": "A1 (∥ c)", "relative_intensity": 0, "raman_active": true, "kinetic_energy": "O 87%"}, {"frequency_cm-1": 322, "symmetry": "B2 (∥ b)", "relative_intensity": 0, "raman_active": true, "kinetic_energy": "O 89%"}, {"frequency_cm-1": 329, "symmetry": "A1 (∥ c)", "relative_intensity": 0, "raman_active": true, "kinetic_energy": "O 89%"}, {"frequency_cm-1": 331, "symmetry": "A2", "relative_intensity": null, "raman_active": true, "kinetic_energy": "O 94%"}, {"frequency_cm-1": 332, "symmetry": "B1 (∥ a)", "relative_intensity": 0, "raman_active": true, "kinetic_energy": "O 95%"}, {"frequency_cm-1": 361, "symmetry": "B1 (∥ a)", "relative_intensity": 0, "raman_active": true, "kinetic_energy": "O 96%"}, {"frequency_cm-1": 371, "symmetry": "B2 (∥ b)", "relative_intensity": 0, "raman_active": true, "kinetic_energy": "O 95%"}, {"frequency_cm-1": 372, "symmetry": "A2", "relative_intensity": null, "raman_active": true, "kinetic_energy": "O 95%"}, {"frequency_cm-1": 390, "symmetry": "A1 (∥ c)", "relative_intensity": 0, "raman_active": true, "kinetic_energy": "O 96%"}, {"frequency_cm-1": 424, "symmetry": "B1 (∥ a)", "relative_intensity": 26, "raman_active": true, "kinetic_energy": "O 57%, Si 42%"}, {"frequency_cm-1": 425, "symmetry": "B2 (∥ b)", "relative_intensity": 22, "raman_active": true, "kinetic_energy": "O 60%, Si 39%"}, {"frequency_cm-1": 432, "symmetry": "A1 (∥ c)", "relative_intensity": 18, "raman_active": true, "kinetic_energy": "O 64%, Si 36%"}, {"frequency_cm-1": 442, "symmetry": "B1 (∥ a)", "relative_intensity": 15, "raman_active": true, "kinetic_energy": "O 59%, Si 41%"}, {"frequency_cm-1": 459, "symmetry": "A1 (∥ c)", "relative_intensity": 4, "raman_active": true, "kinetic_energy": "O 70%, Si 29%"}, {"frequency_cm-1": 468, "symmetry": "A2", "relative_intensity": null, "raman_active": true, "kinetic_energy": "O 71%, Si 28%"}, {"frequency_cm-1": 472, "symmetry": "B2 (∥ b)", "relative_intensity": 7, "raman_active": true, "kinetic_energy": "O 66%, Si 33%"}, {"frequency_cm-1": 477, "symmetry": "B1 (∥ a)", "relative_intensity": 20, "raman_active": true, "kinetic_energy": "O 74%, Si 26%"}, {"frequency_cm-1": 479, "symmetry": "B2 (∥ b)", "relative_intensity": 0, "raman_active": true, "kinetic_energy": "O 77%, Si 22%"}, {"frequency_cm-1": 482, "symmetry": "A2", "relative_intensity": null, "raman_active": true, "kinetic_energy": "O 68%, Si 31%"}, {"frequency_cm-1": 494, "symmetry": "B2 (∥ b)", "relative_intensity": 15, "raman_active": true, "kinetic_energy": "O 74%, Si 25%"}, {"frequency_cm-1": 510, "symmetry": "A1 (∥ c)", "relative_intensity": 13, "raman_active": true, "kinetic_energy": "O 77%, Si 22%"}, {"frequency_cm-1": 559, "symmetry": "A1 (∥ c)", "relative_intensity": 0, "raman_active": true, "kinetic_energy": "O 50%, Si 50%"}, {"frequency_cm-1": 586, "symmetry": "A2", "relative_intensity": null, "raman_active": true, "kinetic_energy": "Si 58%, O 42%"}, {"frequency_cm-1": 586, "symmetry": "B2 (∥ b)", "relative_intensity": 1, "raman_active": true, "kinetic_energy": "Si 57%, O 43%"}, {"frequency_cm-1": 643, "symmetry": "B1 (∥ a)", "relative_intensity": 1, "raman_active": true, "kinetic_energy": "Si 75%, O 24%"}, {"frequency_cm-1": 656, "symmetry": "A1 (∥ c)", "relative_intensity": 11, "raman_active": true, "kinetic_energy": "Si 73%, O 27%"}, {"frequency_cm-1": 686, "symmetry": "A2", "relative_intensity": null, "raman_active": true, "kinetic_energy": "Si 85%"}, {"frequency_cm-1": 893, "symmetry": "B2 (∥ b)", "relative_intensity": 23, "raman_active": true, "kinetic_energy": "O 80%, Si 20%", "motion": "stretches Si–O"}, {"frequency_cm-1": 900, "symmetry": "B1 (∥ a)", "relative_intensity": 24, "raman_active": true, "kinetic_energy": "O 72%, Si 28%", "motion": "stretches Si–O"}, {"frequency_cm-1": 905, "symmetry": "A1 (∥ c)", "relative_intensity": 46, "raman_active": true, "kinetic_energy": "O 70%, Si 30%", "motion": "stretches Si–O"}, {"frequency_cm-1": 917, "symmetry": "A2", "relative_intensity": null, "raman_active": true, "kinetic_energy": "O 67%, Si 33%", "motion": "stretches Si–O"}, {"frequency_cm-1": 924, "symmetry": "B1 (∥ a)", "relative_intensity": 64, "raman_active": true, "kinetic_energy": "O 83%, Si 17%", "motion": "stretches Si–O"}, {"frequency_cm-1": 926, "symmetry": "B2 (∥ b)", "relative_intensity": 64, "raman_active": true, "kinetic_energy": "O 67%, Si 33%", "motion": "stretches Si–O"}, {"frequency_cm-1": 964, "symmetry": "A1 (∥ c)", "relative_intensity": 0, "raman_active": true, "kinetic_energy": "O 68%, Si 32%", "motion": "stretches Si–O"}, {"frequency_cm-1": 989, "symmetry": "B2 (∥ b)", "relative_intensity": 11, "raman_active": true, "kinetic_energy": "O 81%, Si 19%", "motion": "stretches Si–O"}, {"frequency_cm-1": 998, "symmetry": "A2", "relative_intensity": null, "raman_active": true, "kinetic_energy": "O 82%, Si 17%", "motion": "stretches Si–O"}, {"frequency_cm-1": 1014, "symmetry": "B1 (∥ a)", "relative_intensity": 40, "raman_active": true, "kinetic_energy": "O 58%, Si 42%", "motion": "stretches Si–O"}, {"frequency_cm-1": 1018, "symmetry": "A2", "relative_intensity": null, "raman_active": true, "kinetic_energy": "O 53%, Si 47%", "motion": "stretches Si–O"}, {"frequency_cm-1": 1019, "symmetry": "A1 (∥ c)", "relative_intensity": 100, "raman_active": true, "kinetic_energy": "O 60%, Si 40%", "motion": "stretches Si–O"}, {"frequency_cm-1": 1020, "symmetry": "B1 (∥ a)", "relative_intensity": 39, "raman_active": true, "kinetic_energy": "O 82%, Si 18%", "motion": "stretches Si–O"}, {"frequency_cm-1": 1022, "symmetry": "A1 (∥ c)", "relative_intensity": 6, "raman_active": true, "kinetic_energy": "O 80%, Si 20%", "motion": "stretches Si–O"}, {"frequency_cm-1": 1029, "symmetry": "B2 (∥ b)", "relative_intensity": 68, "raman_active": true, "kinetic_energy": "O 58%, Si 42%", "motion": "stretches Si–O"}, {"frequency_cm-1": 1031, "symmetry": "B2 (∥ b)", "relative_intensity": 0, "raman_active": true, "kinetic_energy": "O 79%, Si 21%", "motion": "stretches Si–O"}, {"frequency_cm-1": 1034, "symmetry": "A1 (∥ c)", "relative_intensity": 3, "raman_active": true, "kinetic_energy": "O 54%, Si 46%", "motion": "stretches Si–O"}, {"frequency_cm-1": 1069, "symmetry": "B2 (∥ b)", "relative_intensity": 2, "raman_active": true, "kinetic_energy": "O 59%, Si 41%", "motion": "stretches Si–O"}]}, "structure": {"cell": {"a": 11.141, "b": 8.117, "c": 11.974}, "sites": [["K", "4a", 0, 0, 0], ["K", "4a", 0, 0, 0.4725], ["K", "4b", 0.25, 0.0496, 0.6876], ["K", "4b", 0.25, 0.2422, 0.9696], ["Ba", "4b", 0.25, 0.0033, 0.2255], ["Si", "4b", 0.25, 0.2725, 0.4274], ["Si", "8c", 0.0266, 0.3028, 0.246], ["O", "4a", 0, 0, 0.7172], ["O", "4b", 0.25, 0.0814, 0.4619], ["O", "4b", 0.25, 0.4079, 0.5235], ["O", "8c", 0.0856, 0.2248, 0.1362], ["O", "8c", 0.0923, 0.2782, 0.7971], ["O", "8c", 0.132, 0.3065, 0.3452]], "relaxed_in": "r²SCAN", "starting_structure": "a calculated one from the Materials Project"}, "ground_state": {"method": "r²SCAN", "program": "dft", "energy_above_hull_meV_per_atom": 0, "magnetic_order": "none"}, "notes_on_the_results": {"notes": ["The Born charges, as means over directions and each element's atoms, are 1.18 for K, 2.63 for Ba, 3.04 for Si and −1.83 for O. A line's dipole needn't follow from the mean Born charges, since their principal values run from −3.29 to −1.14 for O.", "The lowest vibration at Γ, at 15 cm⁻¹, is too near zero to tell whether the crystal would distort."]}, "run_times": {"this_property": ["r²SCAN DFPT Γ-point phonons, permittivity and Born charges with their ground state (34 atoms, 18 k-points, further k-points of its own for the field's response): 1.9 min on 16 vCPUs (AMD EPYC)."]}}